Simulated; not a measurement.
{"formula": "AgInGeSe4", "space_group": "I-4", "property": "band gap", "method": {"name": "HSE06, without phonons or spin–orbit coupling, but for the values that name the coupling", "program": "dft", "known_error": "In our tests on 80 compounds of Cu or Ag, HSE06 missed the measured gap by 0.35 eV on average, and was usually too narrow."}, "structure": {"cell": {"a": 5.772, "c": 10.904}, "sites": [["Ag", "2a", 0, 0, 0], ["In", "2c", 0, 0.5, 0.25], ["Ge", "2b", 0, 0, 0.5], ["Se", "8g", 0.2012, 0.2572, 0.6324]], "relaxed_in": "r²SCAN+rVV10", "starting_structure": "a calculated one from the Materials Project"}, "values": {"band_gap_eV": 1.88, "gap_type": "direct", "valence_top_at": "Γ", "conduction_bottom_at": "Γ", "least_direct_gap_eV": 1.88, "band_gap_with_spin_orbit_eV": 1.8}, "measured": ["Measured on AgInGeSe4 (tetragonal): band gap 1.58 eV."], "ground_state": {"method": "r²SCAN+rVV10", "program": "dft", "energy_above_hull_meV_per_atom": 0, "band_gap_eV": 1.36, "magnetic_order": "none"}, "notes_on_the_results": {"notes": ["The gap with spin–orbit coupling is HSE06's, less the 0.08 eV that the coupling takes from the gap in r²SCAN on this structure."]}, "run_times": {"this_property": ["HSE06 single point with band energies (7 atoms, 75 k-points, bands at 5 k-points): 32 s on 16 vCPUs (AMD EPYC).", "r²SCAN single point, 2 runs (7 atoms): 7 s (4×4×4 k-mesh) and 16 s (200 k-points) on 4 vCPUs (AMD EPYC).", "r²SCAN single point with band energies, 2 runs (7 atoms, 4×4×4 k-mesh): 11 s (bands at 18 k-points) and 15 s (bands at 62 k-points) on 4 vCPUs (AMD EPYC).", "r²SCAN+SOC single point with band energies (7 atoms, 4×4×4 k-mesh, with a search for the band edges over many further k-points): 19 s on 16 vCPUs (AMD EPYC).", "Together these used 17 vCPU-minutes.", "Of these, the runs added for a study of the band edges with spin–orbit coupling (methods run: r²SCAN, r²SCAN+SOC) used 8.3 vCPU-minutes.", "A calculation may also rest on runs that weren't added for it."]}}